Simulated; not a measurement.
{"formula": "Zn2FeSbO6", "space_group": "R3", "property": "electronic permittivity and Born charges", "method": {"name": "HSE06 perturbation theory, with the ions held, on the structure from r²SCAN+U (U = 2.5 eV on Fe), in its magnetic order and averaged over that order's domains", "program": "dft", "known_error": "In our tests of HSE06 on 15 magnetic insulators, beside four in which it gave no value or didn't finish, the electronic permittivity was typically 6% from the measured one, and no crystal's mean error was much over 10%, except in two compounds of Eu, whose values were 20 and 51% too high."}, "notes": ["The indices and the reflectance, at normal incidence, hold well below the gap and above the vibrations, and the polarisability is by Clausius and Mossotti's relation. A single permittivity is a mean over directions, and the single index and the reflectance follow from the mean electronic permittivity. The principal indices are listed lowest first, and the birefringence is their spread.", "Tensors have x along a and y in the plane of a and b, and a Born tensor is that of the atom at its site's listed position, with a row for each direction of the field. An element's sites are numbered in the structure's order.", "The structure's stability wasn't tested in HSE06.", "The values leave out spin–orbit coupling.", "The remaining notes are on the crystal's structure and ground state.", "In our tests on oxides, the gap in r²SCAN with a U missed measured ones by 0.5 eV on average, and was about as often too wide as too narrow.", "r²SCAN+U can choose the wrong magnetic order, or give one to a crystal that really has none."], "values": {"electronic_permittivity": 4.48, "refractive_index": 2.12, "principal_refractive_indices": [2.096, 2.127, 2.127], "birefringence": 0.031, "reflectance_below_the_gap": 0.128, "electronic_polarisability_Å3_per_formula_unit": 13.6, "electronic_permittivity_tensor": [[4.52, 0, 0], [0, 4.52, 0], [0, 0, 4.39]], "born_charges_e": [{"site": "Zn1", "mean": 2.33, "tensor": [[2.42, -0.08, 0], [0.08, 2.42, 0], [0, 0, 2.16]]}, {"site": "Zn2", "mean": 2.35, "tensor": [[2.42, 0.09, 0], [-0.09, 2.42, 0], [0, 0, 2.21]]}, {"site": "Fe", "mean": 4.02, "tensor": [[4.02, -0.37, 0], [0.37, 4.02, 0], [0, 0, 4.02]]}, {"site": "Sb", "mean": 5.12, "tensor": [[5.09, 0.49, 0], [-0.49, 5.09, 0], [0, 0, 5.19]]}, {"site": "O1", "mean": -2.28, "tensor": [[-2.06, -0.03, 0.19], [-0.02, -2.52, -0.61], [0.28, -0.67, -2.27]]}, {"site": "O2", "mean": -2.33, "tensor": [[-2.5, 0.28, -0.49], [0.35, -2.23, 0.54], [-0.46, 0.64, -2.25]]}]}, "structure": {"cell": {"a": 5.177, "c": 13.759}, "sites": [["Zn", "3a", 0, 0, 0], ["Zn", "3a", 0, 0, 0.4954], ["Fe", "3a", 0, 0, 0.2184], ["Sb", "3a", 0, 0, 0.7135], ["O", "9b", 0.0396, 0.3468, 0.7857], ["O", "9b", 0.0425, 0.6872, 0.2874]], "relaxed_in": "r²SCAN+U (U = 2.5 eV on Fe)", "starting_structure": "a calculated one from the Alexandria database"}, "ground_state": {"method": "r²SCAN+U", "program": "dft", "energy_above_hull_meV_per_atom": 21, "magnetic_order": "antiferromagnetic"}, "run_times": {"this_property": ["HSE06 single point (20 atoms, 24 k-points, spin-polarised): 70 s on 16 vCPUs (Intel Xeon).", "HSE06 DFPT permittivity and Born charges with their ground state (20 atoms, 24 k-points, further k-points of its own for the field's response, spin-polarised): 5.8 min on 32 vCPUs (AMD EPYC).", "Together these used 3.4 vCPU-hours."]}}